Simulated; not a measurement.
{"formula": "C14H16FeN2O6", "space_group": "P2_1/c", "property": "relaxed structure and formation energy", "method": {"name": "r²SCAN+rVV10", "program": "dft", "known_error": "On molecular and organic crystals with hydrogen in our tests, none with a Hubbard U, it put 14 formation energies 0.1 eV per atom below their measured enthalpies, and made volumes 5% too small, on average. Its competing phases and elements may have used one too. Put on one zero, their energies agreed within 0.13 meV per atom in nine of ten, but about one magnetic run in fifty ended in another state."}, "notes": ["The hull is built from a list of measured and predicted phases of these elements, in the same method. Most of those were relaxed by a learned potential and then loosely by DFT, which in a few left the potential's cell as it was.", "In our tests the cohesive energies of 22 transition metals missed by 0.4 eV per atom on average, and a compound carries its elements' errors in proportion.", "The formation energy leaves out zero-point energy, which matters with so much hydrogen.", "An organic compound can lie far above the hull and still keep, since its bonds change only over high barriers.", "The groups are judged by their atoms' distances, and leave out bonds to metals.", "A label such as H1 counts that element's sites, in the structure's order.", "The formation energy is relative to N₂ molecules, H₂ molecules, ferromagnetic bcc Fe, graphite and O₂ molecules.", "Our list of phases has no other structure of this formula, so none was compared.", "Without a U, the gap in r²SCAN+rVV10 of a compound with moments on an open d shell can be several times too narrow.", "r²SCAN+rVV10 can choose the wrong magnetic order, or give one to a crystal that really has none."], "caution": "Some of these results are doubtful; see the notes after them.", "values": {"formation_energy_eV_per_atom": -0.413, "energy_above_hull_meV_per_atom": 154, "cohesive_energy_eV_per_atom": 4.95, "band_gap_eV": 1.11, "gap_is_direct": false, "least_direct_gap_eV": 1.19, "density_g_per_cm3": 1.74, "volume_Å3_per_atom": 8.92, "magnetic_order": "ferromagnetic", "kind_of_order_is_decided_in_this_method": false, "net_moment_μB_per_formula_unit": 4.0, "covalent_groups_of_non_metals_per_formula_unit": {"C7H6NO2": 2, "H2O": 2}, "dimensions_of_bonding": 2, "is_polar": false, "nearest_neighbours_Å": {"H–O": 0.98, "H–C": 1.08, "C–O": 1.26, "N–C": 1.34, "C–C": 1.39, "Fe–O": 2.09}, "neighbours": {"N": "2 C at 1.34 Å (118° apart) and 1 Fe at 2.14 Å", "H1": "1 O at 0.98 Å, facing 1 O at 1.78 Å (O–H···O 155°)", "H2": "1 O at 0.99 Å, facing 1 O at 1.70 Å (O–H···O 170°)", "H3, H4, H5, H6, H7 and H8": "1 C at 1.08 to 1.10 Å", "Fe": "4 O (2 at 2.09 and 2 at 2.11 Å) and 2 N at 2.14 Å [FeO₄N₂ octahedron, angles 87 to 93°]", "C1": "2 O at 1.26 and 1.27 Å (124° apart) and 1 C at 1.53 Å", "C2": "2 H at 1.09 and 1.10 Å (107° apart) and 2 C at 1.50 and 1.53 Å (C–C–C 114°)", "C3 and C5": "1 H at 1.08 Å, 1 N at 1.34 Å and 1 C at 1.39 Å (N–C–C 123°)", "C4 and C7": "1 H at 1.08 Å and 2 C at 1.39 to 1.40 Å (C–C–C 119°)", "C6": "3 C (1 at 1.39, 1 at 1.40 and 1 at 1.50 Å)", "O1": "2 H at 0.98 and 0.99 Å (112° apart) and 1 Fe at 2.11 Å", "O2": "1 C at 1.27 Å", "O3": "1 C at 1.26 Å and 1 Fe at 2.09 Å (C–O–Fe 129°)"}, "lowest_mixture_of_other_formulas": [{"formula": "NH3·H2O", "space_group": "Pbca", "share_of_atoms": 0.359, "formation_energy_eV_per_atom": -0.675}, {"formula": "C", "share_of_atoms": 0.355}, {"formula": "H2O", "space_group": "R-3", "share_of_atoms": 0.205, "formation_energy_eV_per_atom": -1.067, "structure_is_from": "the Materials Project"}, {"formula": "Fe3O4", "space_group": "Fd-3m", "share_of_atoms": 0.06, "formation_energy_eV_per_atom": -1.677, "structure_is_from": "the Materials Project"}, {"formula": "CH4", "space_group": "I-43m", "share_of_atoms": 0.021, "formation_energy_eV_per_atom": -0.258, "structure_is_from": "the Materials Project"}], "energy_above_that_mixture_meV_per_atom": 154}, "structure": {"cell": {"a": 9.113, "b": 8.41, "c": 11.056, "beta": 124.83}, "sites": [["N", "4e", 0.2579, 0.0696, 0.0554], ["H", "4e", 0.0183, 0.1542, 0.2004], ["H", "4e", 0.0899, 0.5151, 0.7872], ["H", "4e", 0.1504, 0.1779, 0.8548], ["H", "4e", 0.1754, 0.0441, 0.64], ["H", "4e", 0.2792, 0.7044, 0.3438], ["H", "4e", 0.3014, 0.0426, 0.5648], ["H", "4e", 0.3898, 0.5335, 0.7611], ["H", "4e", 0.4413, 0.2283, 0.4113], ["Fe", "2a", 0, 0, 0], ["C", "4e", 0.1456, 0.6676, 0.0241], ["C", "4e", 0.2615, 0.5298, 0.1231], ["C", "4e", 0.2735, 0.153, 0.9602], ["C", "4e", 0.4085, 0.6668, 0.3714], ["C", "4e", 0.408, 0.0346, 0.1873], ["C", "4e", 0.4223, 0.5797, 0.2707], ["C", "4e", 0.437, 0.2045, -0.0071], ["O", "4e", 0.0895, 0.0583, 0.2172], ["O", "4e", 0.0962, 0.6672, 0.8914], ["O", "4e", 0.1028, 0.7277, 0.5797]], "relaxed_in": "r²SCAN+rVV10", "before_relaxation": {"source": "a measured one from the Crystallography Open Database", "space_group": "P2_1/c", "cell": {"a": 9.122, "b": 8.625, "c": 11.243, "beta": 125.3}, "sites": [["N", "4e", 0.2599, 0.0777, 0.0599], ["H", "4e", 0.0219, 0.1341, 0.1931], ["H", "4e", 0.0719, 0.5037, 0.7699], ["H", "4e", 0.1739, 0.1815, 0.8761], ["H", "4e", 0.1836, 0.0243, 0.6317], ["H", "4e", 0.2955, 0.6991, 0.3412], ["H", "4e", 0.2996, 0.017, 0.5702], ["H", "4e", 0.3992, 0.5115, 0.7558], ["H", "4e", 0.4464, 0.2393, 0.4334], ["Fe", "2a", 0, 0, 0], ["C", "4e", 0.1448, 0.6765, 0.0205], ["C", "4e", 0.2589, 0.5429, 0.119], ["C", "4e", 0.2769, 0.1572, 0.9674], ["C", "4e", 0.4073, 0.6687, 0.3649], ["C", "4e", 0.4098, 0.0443, 0.1904], ["C", "4e", 0.4194, 0.5884, 0.2663], ["C", "4e", 0.4394, 0.2047, 0.0007], ["O", "4e", 0.0867, 0.0536, 0.2161], ["O", "4e", 0.0902, 0.6721, 0.8897], ["O", "4e", 0.1093, 0.7182, 0.5759]]}}, "measured": ["Measured at an unlisted temperature: a = 9.122 Å, b = 8.625 Å, c = 11.243 Å and β = 125.30° (Zeitschrift für Kristallographie - New Crystal Structures 227, 201, 2012; COD 8103350). The relaxed volume is 3.7% smaller. In the measured cell, the relaxed fractional coordinates put every atom but H within 0.13 Å of its measured place, and every H within 0.25 Å. A measured place of H is often rough, above all where it was found with X-rays, which hardly see H and put it too near the atom that it is bonded to."], "notes_on_the_results": {"notes": ["DFT reaches this structure both by itself and after a learned potential has taken the relaxation's first steps. No distortion of lower symmetry was looked for, except any that an order of spins or orbitals brings, so the crystal may be unstable against one.", "Another state ties with parallel spins, which are shown by convention.", "The lowest orders that were compared lie within 1 meV per magnetic atom of each other, so in this method the crystal would order only below about 10 K, if at all, unless other pairs of spins couple more strongly.", "The strongest bonds, judged by their lengths, form layers, and the shortest contact between those is H–O at 1.70 Å. Between atoms other than H it is O–O at 2.68 Å.", "The magnetic order is undecided, since the lowest states are too close to rank with confidence.", "The gap depends on the order: in r²SCAN+rVV10 and on the same k-points, another state, with opposed spins and no net moment, has a gap that is 0.09 eV wider.", "The band gap is indirect, from Γ to the zone-boundary point k = (0.5, 0, 0). Both edges of the gap belong to the minority spin. The least direct gap within one spin lies at a point near k = (0.16, 0, 0.22). Here k is in the reciprocal axes of the conventional cell."]}, "run_times": {"relaxation_and_ground_state": ["The learned potential PET-OMat, first guess at the structure, which DFT may not use (78 atoms): 2.0 min on 4 vCPUs (AMD EPYC).", "r²SCAN+rVV10 single point, 10 runs: from 9 s (78 atoms, 18 k-points, light settings) to 34 s (78 atoms, 18 k-points, spin-polarised) on 16 vCPUs (AMD EPYC), summing to 3.8 min.", "r²SCAN+rVV10 relaxation, 8 runs: from 26 s (78 atoms, 18 k-points, spin-polarised, 2 steps) to 2.1 min (156 atoms, 32 k-points, spin-polarised, 2 steps) on 16 vCPUs (AMD EPYC), summing to 8.8 min.", "r²SCAN+rVV10 single point with band energies, 3 runs (78 atoms, 64 k-points, spin-polarised): from 53 s (bands at 10 k-points) to 85 s (bands at 46 k-points) on 16 vCPUs (AMD EPYC), summing to 3.5 min.", "Together these used 4.4 vCPU-hours."]}}